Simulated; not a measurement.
{"title": "On bare α-Al₂O₃(0001), one Al atom takes 3 Cl and then 1 CH₃CN", "sort": "ligand addition", "process": "A model of a step in thermal atomic layer etching. Materials and reagents are varied systematically, so this pair needn't be a known or workable etch.", "surface": "bare α-Al₂O₃(0001). The reacting atom is one of the top Al atoms, chosen for its low coordination. It starts with 3 O as neighbours.", "notation": "Each energy is that of its equation's right side less the left, so it's negative where energy is released. What isn't in square brackets is a gas.", "series": [{"series": "On oxides, a metal atom takes 3 Cl and then 1 CH₃CN", "what_changes": "the surface", "here": "bare α-Al₂O₃(0001)"}, {"series": "On bare α-Al₂O₃(0001), one Al atom takes 3 Cl and then 1 of a neutral base", "what_changes": "the ligand", "here": "CH₃CN"}, {"series": "On bare α-Al₂O₃(0001), one Al atom takes 3 Cl and then one CH₃CN after another", "what_changes": "their number", "here": 1}], "method": {"slab": "The slab was cut from the bulk crystal, with 4 Al–O₃–Al layers, of which the lowest is held. Its back is bare and relaxed. For this record DFT relaxed all but the 35 held atoms of the slab's 140 (Al₅₆O₈₄), in a periodic cell of 12.58 by 12.58 Å at 120° (1.37 nm²) that is 27.5 Å high.", "dft": "Plane-wave PAW DFT in our DFT code, with a cutoff of 570 eV (around which the plane waves fade out), the Γ point alone, Gaussian smearing of 0.02 eV and a dipole correction. Each gas is one molecule in a box, at the same cutoff. Structures were converged on r²SCAN+rVV10's own forces, to 0.03 eV/Å unless a doubt says otherwise, by our optimiser, in which a learned potential only chooses the next point. Each energy is then a single point with a search for lower electronic states, magnetic ones included. The values in HSE06-D3(BJ), rev-vdW-DF2, RPBE and ωB97M-V are such single points on r²SCAN+rVV10's structures, and not those methods' own minima or saddles. RPBE has no dispersion term, so can put a state that dispersion binds, as it does a large adsorbed molecule, far too high. VASP 6.6.1 repeated r²SCAN+rVV10's single points, with its own PAW datasets and a cutoff of 600 eV.", "search": "Each changed surface was searched with the potential PET-MAD-S 1.6, learned from r²SCAN without spin, with D3(BJ) added, in 480 to 864 relaxations from random starts, short hot dynamics, ligands placed anew, hops of anions and hops of protons. Only forms in which every ligand is whole and bonded to the reacting atom, and no other metal atom has moved by over 1.6 Å, were counted. Those counts include a deeper search, from new starts and with more moves of anions, for the surface with 3 Cl on its Al atom and 3 H on its O atoms, the surface with 3 Cl and 1 CH₃CN on its Al atom and 3 H on its O atoms and the surface without its Al atom and with 3 H in its place. Some of its starts had the Cl and OH where other ligands' searches had put them. The vacancy was also searched without the limit on moves, which gained 0.1 eV at most. Molecules' shapes and spins were searched with the learned potential OrbMol-v2. DFT relaxed the lowest one or few of each, and its own lowest is given. A lower form may exist.", "crystal": "The bulk crystal is Al₂O₃ in the space group R-3c, relaxed in r²SCAN+rVV10, with a 5×5×5 mesh of k-points."}, "known_errors": ["This sort of step hasn't been checked against measurements on surfaces.", "A search with twice the effort and another seed led DFT to a form of one of the changed surfaces over 0.1 eV lower in 11 of 46 repeated cases (by up to 1.33 eV). Those repeats were made without any deeper search. On halides, slabs with 1.5 to 2.1 times the atoms changed 12 cases' energies by 0.076 eV on average (2.1% of their mean size), and by at most 0.22. VASP, on the same structures and where it found the same total moments, changed 26 cases' energies by 0.035 eV on average (1.3% of their mean size), and by at most 0.18. A finer k-mesh changed 24 cases' energies by 0.007 eV on average (0.2% of their mean size), and by at most 0.08.", "With two or more ligands on the atom, one search alone can miss a far lower form. ", "Molecules and crystals passed our check of the changes between like cases, against measured or tabulated enthalpies, which include the vibrations that these energies lack. r²SCAN+rVV10's mean errors, with their shares of the enthalpies' mean size, were 0.17 eV (5%) for 19 sublimations of halides, 0.10 eV (9%) for 13 gaseous dimers and adducts, 0.31 eV (33%) for 9 gas reactions that each exchange two to four F for Cl (half of it from InF₃ alone) and 0.33 eV (35%) for 4 reactions that form gaseous acetylacetonates. In the first two groups its values mostly lie above the enthalpies. On r²SCAN+rVV10's structures the four shares were 4, 8, 50 and 52% in HSE06-D3(BJ); 11, 10, 39 and 46% in rev-vdW-DF2; 43, 42, 41 and 53% in RPBE; 4, 5, 35 and 24% in ωB97M-V.", "Energies are electronic ones, extrapolated to no smearing, with no zero-point, thermal or entropy terms and no spin–orbit coupling. They hold for this slab and coverage, and the slab's size wasn't varied for this case.", "These are differences between minima. No barrier was calculated, nor any decomposition of the ligands, and each gas is the one written molecule, though some would condense or form larger ones."], "values": [{"quantity": "energy to take up the last ligand", "definition": "[the surface with 3 Cl on its Al atom and 3 H on its O atoms] + CH₃CN → [the surface with 3 Cl and 1 CH₃CN on its Al atom and 3 H on its O atoms]", "eV": {"r²SCAN+rVV10": 1.42, "HSE06-D3(BJ)": 1.39, "rev-vdW-DF2": 1.42, "RPBE": 1.93, "ωB97M-V": 1.48, "r²SCAN+rVV10 in VASP": 1.42}, "agreement": "The 4 methods with dispersion agree on the sign, and span 0.09 eV, or 6% of r²SCAN+rVV10's value. RPBE, without dispersion, has the same sign as r²SCAN+rVV10."}, {"quantity": "energy for the atom to leave with its ligands", "definition": "[the surface with 3 Cl and 1 CH₃CN on its Al atom and 3 H on its O atoms] → [the surface without its Al atom and with 3 H in its place] + AlCl₃(CH₃CN)", "eV": {"r²SCAN+rVV10": 2.9, "HSE06-D3(BJ)": 3.15, "rev-vdW-DF2": 2.63, "RPBE": 1.18, "ωB97M-V": 2.9, "r²SCAN+rVV10 in VASP": 2.94}, "agreement": "The 4 methods with dispersion agree on the sign, and span 0.52 eV, or 18% of r²SCAN+rVV10's value. RPBE, without dispersion, has the same sign as r²SCAN+rVV10."}, {"quantity": "energy of the whole removal from this site", "definition": "[the starting surface] + 3 HCl + CH₃CN → [the surface without its Al atom and with 3 H in its place] + AlCl₃(CH₃CN)", "eV": {"r²SCAN+rVV10": -2.7, "HSE06-D3(BJ)": -2.5, "rev-vdW-DF2": -2.4, "RPBE": -2.22, "ωB97M-V": -2.48, "r²SCAN+rVV10 in VASP": -2.69}, "agreement": "The 4 methods with dispersion agree on the sign, and span 0.30 eV, or 11% of r²SCAN+rVV10's value. RPBE, without dispersion, has the same sign as r²SCAN+rVV10."}, {"quantity": "energy of the whole removal from the bulk crystal", "definition": "[one Al atom's share of the bulk crystal] + 3 HCl + CH₃CN → AlCl₃(CH₃CN) + 1.5 H₂O", "eV": {"r²SCAN+rVV10": 0.22, "HSE06-D3(BJ)": 0.27, "rev-vdW-DF2": 0.16, "RPBE": -0.51, "ωB97M-V": 0.36}, "agreement": "The 4 methods with dispersion agree on the sign, and span 0.20 eV, or 91% of r²SCAN+rVV10's value. RPBE, without dispersion, has the opposite sign to r²SCAN+rVV10."}], "notes": ["With 3 Cl, the Al atom has moved 5.6 Å from its site.", "In the search for the surface with 3 Cl and 1 CH₃CN on its Al atom and 3 H on its O atoms, the learned potential met a form 2.78 eV below its own lowest, in which a ligand was no longer bonded to the reacting atom, and which DFT didn't calculate. That form was passed over, so the state may be metastable.", "With 3 Cl and 1 CH₃CN, the Al atom has moved 4.5 Å from its site, and is already partly removed.", "With 3 Cl and 1 CH₃CN, a ligand is mainly bonded to a neighbouring Al atom.", "In r²SCAN+rVV10 the last CH₃CN's uptake costs energy. Only forms that hold it on this Al atom were counted, so that state may be a forced one, whose energy includes the cost of opening the site, or a lower form was missed. The bonds that tie the atom to the surface fall from 3 to 1."], "states": {"about": "All of these are r²SCAN+rVV10's, unless a key names another method. An atom's number is its place in the cell, and a bonded neighbour is any atom within about 1.3 times the sum of the covalent radii. A slab's gap and edges are those of the whole thin slab at its k-points, surface states and underside included, so they aren't the material's own. Where a molecule has no bound empty level, its LUMO is a state of its box. The dipole is the whole cell's, and is positive where its positive end is on top. Numbers differ from state to state. Positions are those of the reacting atom, its ligands and their bonded neighbours, or of the atoms around a vacancy, with the vacuum along +z.", "each": [{"state": "the starting surface", "formula": "Al₅₆O₈₄", "bonded_neighbours_Å": {"Al139": "O130 1.69, O126 1.69, O118 1.69"}, "bonds_that_tie_it_to_the_surface_Å": {"Al139": [1.69, 1.69, 1.69]}, "bader_charges_e": {"Al139": 2.55}, "gap_eV": {"r²SCAN+rVV10": 5.37, "HSE06-D3(BJ)": 6.18}, "band_edges_from_the_vacuum_eV": {"r²SCAN+rVV10": {"highest_filled": -6.65, "lowest_empty": -1.28}, "HSE06-D3(BJ)": {"highest_filled": -7.37, "lowest_empty": -1.19}}, "dipole_e_Å": 0.01, "positions_Å": "O118 10.56 3.56 12.62; O126 8.71 5.81 12.62; O130 7.69 3.08 12.62; Al139 8.98 4.15 12.76"}, {"state": "the surface with 3 Cl on its Al atom and 3 H on its O atoms", "formula": "Al₅₆H₃O₈₄Cl₃", "other_starts_relaxed_by_dft_lie_higher_by_eV": [0.71, 1.08], "bonded_neighbours_Å": {"Al139": "O129 1.87, O115 1.88, O122 1.88, Cl144 2.38, Cl143 2.39, Cl146 2.40", "H141": "O130 0.97", "H142": "O118 0.96", "H145": "O126 0.96"}, "bonds_that_tie_it_to_the_surface_Å": {"Al139": [1.87, 1.88, 1.88]}, "ligands'_bonds_to_metal_atoms_Å": ["Cl: Cl143–Al138 2.25, Cl143–Al139 2.39", "Cl: Cl144–Al136 2.25, Cl144–Al139 2.38", "Cl: Cl146–Al135 2.25, Cl146–Al139 2.40"], "rise_from_its_starting_place_Å": 1.1, "bader_charges_e": {"Al139": 2.55, "Cl143": -0.84, "Cl144": -0.84, "Cl146": -0.84, "sum over the ligands": -2.52}, "gap_eV": {"r²SCAN+rVV10": 5.41, "HSE06-D3(BJ)": 6.24}, "dipole_e_Å": -0.27}, {"state": "the surface with 3 Cl and 1 CH₃CN on its Al atom and 3 H on its O atoms", "formula": "Al₅₆C₂H₆NO₈₄Cl₃", "other_starts_relaxed_by_dft_lie_higher_by_eV": [0.0, 0.07, 0.2, 0.21, 0.67, 0.75], "bonded_neighbours_Å": {"Al139": "O123 1.79, N146 1.92, Cl142 2.14, Cl152 2.33, Cl144 2.64", "H141": "O118 0.96", "H143": "O126 0.97", "H145": "O130 0.96"}, "bonds_that_tie_it_to_the_surface_Å": {"Al139": [1.79]}, "ligands'_bonds_to_metal_atoms_Å": ["Cl: Cl142–Al139 2.14", "Cl: Cl144–Al136 2.18, Cl144–Al139 2.64", "CH₃CN: N146–Al139 1.92", "Cl: Cl152–Al137 2.24, Cl152–Al139 2.33"], "rise_from_its_starting_place_Å": 2.07, "bader_charges_e": {"Al139": 2.53, "Cl142": -0.81, "Cl144": -0.84, "N146": -1.56, "Cl152": -0.84, "sum over the ligands": -2.51}, "gap_eV": {"r²SCAN+rVV10": 4.76, "HSE06-D3(BJ)": 5.98}, "band_edges_from_the_vacuum_eV": {"r²SCAN+rVV10": {"highest_filled": -6.66, "lowest_empty": -1.9}, "HSE06-D3(BJ)": {"highest_filled": -7.44, "lowest_empty": -1.46}}, "dipole_e_Å": -0.1, "positions_Å": "O118 10.48 3.58 12.58; O123 4.99 2.59 13.15; O126 8.71 5.80 12.59; O130 7.62 3.13 12.51; Al136 5.40 0.82 13.27; Al137 4.48 5.73 13.05; Al139 5.10 3.19 14.83; H141 10.67 3.30 13.48; Cl142 7.06 3.49 15.63; H143 8.96 4.87 12.70; Cl144 5.49 0.66 15.44; H145 7.56 3.32 13.46; N146 3.39 2.69 15.53; C147 2.36 2.19 15.43; C148 1.11 1.51 15.34; H149 1.21 0.72 14.58; H150 0.33 2.19 15.01; H151 0.85 1.09 16.32; Cl152 4.50 5.40 15.26"}, {"state": "CH₃CN", "formula": "C₂H₃N", "bader_charges_e": {"N1": -1.26}}, {"state": "the surface without its Al atom and with 3 H in its place", "formula": "Al₅₅H₃O₈₄", "bonded_neighbours_Å": {"H140": "O130 0.96", "H141": "O126 0.97", "H142": "O118 0.96", "O130": "H140 0.96, Al111 1.80, Al102 1.89", "O118": "H142 0.96, Al107 1.80, Al104 1.89", "O126": "H141 0.97, Al112 1.79, Al105 1.86"}, "gap_eV": {"r²SCAN+rVV10": 5.38, "HSE06-D3(BJ)": 6.21}, "dipole_e_Å": 0.02, "positions_Å": "O118 10.51 3.57 12.57; O126 8.73 5.80 12.60; O130 7.70 3.14 12.57; H140 7.38 3.18 13.48; H141 8.92 4.85 12.69; H142 10.59 3.30 13.48"}, {"state": "AlCl₃(CH₃CN)", "formula": "AlC₂H₃NCl₃", "bonded_neighbours_Å": {"Al1": "N5 1.96, Cl2 2.11, Cl3 2.11, Cl4 2.11"}, "bader_charges_e": {"Al1": 2.5, "Cl2": -0.83, "Cl3": -0.83, "Cl4": -0.83, "N5": -1.48}, "homo_lumo_gap_eV": {"r²SCAN+rVV10": 4.8, "HSE06-D3(BJ)": 5.87}, "positions_Å": "Al1 8.27 8.90 10.81; Cl2 6.17 8.90 10.94; Cl3 9.27 7.47 12.00; Cl4 9.18 10.79 10.69; N5 8.56 8.20 9.01; C6 8.74 7.79 7.95; C7 8.96 7.28 6.63; H8 8.09 7.50 6.00; H9 9.11 6.20 6.67; H10 9.84 7.76 6.19"}, {"state": "HCl", "formula": "HCl", "bonded_neighbours_Å": {"H1": "Cl2 1.28"}, "bader_charges_e": {"H1": 0.29, "Cl2": -0.29}}, {"state": "H₂O", "formula": "H₂O", "bonded_neighbours_Å": {"H1": "O2 0.96"}, "bader_charges_e": {"H1": 0.57, "O2": -1.14}}]}, "run_times": ["r²SCAN+rVV10 relaxation in our DFT code, with the learned potential PET-MAD choosing the steps, 13 runs (140 to 152 atoms): 36 to 636 s each on 16 vCPUs (AMD EPYC, Intel Xeon, Intel Xeon 6975P-C).", "r²SCAN+rVV10 single point in our DFT code, with a search for lower electronic states, 13 runs (140 to 152 atoms): 47 to 164 s each on 16 vCPUs (AMD EPYC, AMD EPYC 9755, Intel Xeon, Intel Xeon 6975P-C).", "search for low forms with the learned potential PET-MAD and D3(BJ), 23 runs (142 to 170 atoms): 1,371 to 8,160 s each on 16 vCPUs (AMD EPYC, Intel Xeon).", "search for low forms with the learned potential PET-MAD and D3(BJ) (140 atoms): 2,277 s on 32 vCPUs (Intel Xeon).", "rev-vdW-DF2 single point in our DFT code, with a search for lower electronic states, 5 runs (140 to 152 atoms): 32 to 62 s each on 16 vCPUs (AMD EPYC, Intel Xeon).", "RPBE single point in our DFT code, with a search for lower electronic states, 5 runs (140 to 152 atoms): 20 to 53 s each on 16 vCPUs (AMD EPYC, Intel Xeon, Intel Xeon 6975P-C).", "HSE06-D3(BJ) single point in our DFT code, with a search for lower electronic states, 3 runs (140 to 142 atoms): 14 to 16 s each on one H200.", "ωB97M-V single point in our DFT code, with a search for lower electronic states, 2 runs (140 to 142 atoms): 20 to 26 s each on one H200.", "HSE06-D3(BJ) single point in our DFT code, with a search for lower electronic states (146 atoms): 258 s on 16 vCPUs (AMD EPYC).", "ωB97M-V single point in our DFT code, with a search for lower electronic states (146 atoms): 1,210 s on 16 vCPUs (Intel Xeon).", "HSE06-D3(BJ) single point in our DFT code, with a search for lower electronic states (152 atoms): 17 s on one H100.", "ωB97M-V single point in our DFT code, with a search for lower electronic states, 2 runs (142 to 152 atoms): 30 to 31 s each on one H100.", "search for a molecule's low forms with the learned potential OrbMol-v2, 4 runs (2 to 10 atoms): 8 to 18 s each on 8 vCPUs (AMD EPYC).", "r²SCAN+rVV10 relaxation of a molecule in our DFT code, with the learned potential OrbMol-v2 choosing the steps, 4 runs (2 to 10 atoms): 13 to 35 s each on 16 vCPUs (AMD EPYC).", "r²SCAN+rVV10 single point of a molecule in our DFT code, with a search for lower electronic states, 4 runs (2 to 10 atoms): 32 to 62 s each on 8 vCPUs (AMD EPYC, Intel Xeon).", "rev-vdW-DF2 single point of a molecule in our DFT code, with a search for lower electronic states, 4 runs (2 to 10 atoms): 18 to 42 s each on 8 vCPUs (AMD EPYC, Intel Xeon).", "RPBE single point of a molecule in our DFT code, with a search for lower electronic states, 4 runs (2 to 10 atoms): 9 to 27 s each on 8 vCPUs (AMD EPYC, Intel Xeon).", "HSE06-D3(BJ) single point of a molecule in our DFT code, with a search for lower electronic states, 3 runs (2 to 6 atoms): 17 to 26 s each on 8 vCPUs (AMD EPYC).", "a run of our DFT code that needed more memory (6 atoms): 226 s on 8 vCPUs (Intel Xeon).", "ωB97M-V single point of a molecule in our DFT code, with a search for lower electronic states (6 atoms): 77 s on 16 vCPUs (AMD EPYC).", "HSE06-D3(BJ) single point of a molecule in our DFT code, with a search for lower electronic states (10 atoms): 10 s on one H100.", "ωB97M-V single point of a molecule in our DFT code, with a search for lower electronic states (10 atoms): 17 s on one H100.", "ωB97M-V single point of a molecule in our DFT code, with a search for lower electronic states, 2 runs (2 to 3 atoms): 60 to 66 s each on 8 vCPUs (AMD EPYC).", "r²SCAN+rVV10 single point of the bulk crystal in our DFT code, with a search for lower electronic states (10 atoms): 4 s on 16 vCPUs (AMD EPYC).", "rev-vdW-DF2 single point of the bulk crystal in our DFT code, with a search for lower electronic states (10 atoms): 5 s on 16 vCPUs (AMD EPYC).", "RPBE single point of the bulk crystal in our DFT code, with a search for lower electronic states (10 atoms): 4 s on 16 vCPUs (AMD EPYC).", "HSE06-D3(BJ) single point of the bulk crystal in our DFT code, with a search for lower electronic states (10 atoms): 13 s on one H200.", "ωB97M-V single point of the bulk crystal in our DFT code, with a search for lower electronic states (10 atoms): 15 s on one H200."]}